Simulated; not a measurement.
{"formula": "MgCdZn2Se4", "space_group": "I-42m", "property": "point defect", "of": {"defect": "Li on Cd's site"}, "method": {"name": "HSE06 supercell at one k-point, with the atoms held where r²SCAN+rVV10 left them after a search in PBEsol, and corrected for its size", "program": "VASP 6.6.1, with our DFT code for the band gap and the permittivities, and pydefect 0.10.1 for the correction", "known_error": "Only two deep acceptors' levels were checked, which were 0.06 and 0.13 eV deeper than measured; it binds localised holes less deeply than our study in r²SCAN, by up to 2 eV in the widest gaps."}, "notes": ["Charges from +1 to −1 were calculated, in a supercell of 48 atoms whose images lie 10.9 Å apart. There, at one mean-value k-point, away from Γ, VASP relaxed ten defect structures with PBEsol, and then, with r²SCAN+rVV10, the best at each charge that the defect held. A relaxation stops, often at its first step in the second functional, once it is predicted to gain under 4 meV more in the first or 8 meV in the second, and that gain is counted. One that runs out of steps may have up to 50 meV left. The size correction (after Kumagai and Oba) uses a static permittivity of 8.7 to 8.8 by axis.", "Only the nearest neighbours are listed, so longer bonds may be left out.", "The remaining notes are on the crystal's structure and ground state.", "The gap in r²SCAN+rVV10 is typically 20 to 30% too narrow, by our tests."], "caution": "Some of these results are doubtful; see the notes after them.", "values": {"host_band_gap_eV": 2.43, "stable_charges": [0, -1], "further_charges_may_be_stable": true, "transition_levels": [{"charges": "0/-1", "above_valence_band_eV": null, "below_conduction_band_eV": null}]}, "structure": {"cell": {"a": 5.795, "c": 11.774}, "sites": [["Mg", "2a", 0, 0, 0], ["Cd", "2b", 0, 0, 0.5], ["Zn", "4d", 0, 0.5, 0.25], ["Se", "8i", 0.2438, 0.2438, 0.1343]], "relaxed_in": "r²SCAN+rVV10", "starting_structure": "a calculated one from the Alexandria database"}, "ground_state": {"method": "r²SCAN+rVV10", "program": "our DFT code", "energy_above_hull_meV_per_atom": 22, "magnetic_order": "none"}, "notes_on_the_results": {"notes": ["VASP then ran HSE06 on two of the defect's structures and on the perfect cell, with the atoms held. Those are the states that were stable in r²SCAN or might become so, and the hybrid hasn't tested any other charge. The valence-band top is the perfect cell's highest level, moved by r²SCAN's step from its k-point to the true top, and the gap of 2.4 eV is HSE06's by our DFT code.", "As the Fermi level rises through the gap, the defect's charge goes from 0 to −1. (0/−1) isn't settled: at a charge of 0, the study in r²SCAN, with self-interaction taken out, traps its hole, and the hybrid binds it less than that study does, and by under 0.6 eV if at all, on a structure from that study. It isn't known whether the defect can turn positive.", "Counting from the valence-band top, the study from r²SCAN+rVV10's energies, in the same gap, has (0/−1) at 0.43 eV. That study's energy at a charge of 0 isn't plain r²SCAN's, whose self-interaction tends to spread a carrier. The trapped hole's energy is taken from its orbital, as calculated in the same structure without that carrier.", "At a charge of −1, it has 4 Se at 2.52 Å, where Cd had 4 Se at 2.63 Å.", "With self-interaction taken out, the study in r²SCAN traps a hole 0.43 eV from the valence-band top, at a charge of 0. Methods can differ by half an eV or more on such a carrier, even on one structure.", "These further numbers aren't settled. A state at a charge of 0 isn't counted, since a carrier is bound less than in r²SCAN with its self-interaction taken out. If it is counted, then by HSE06's own states, at 0 and −1, (0/−1) lies 0.13 eV above the valence-band top. The energy of so spread a hole depends on the cell. At its one k-point, the perfect crystal's highest filled level lies 0.27 eV below the valence-band top, and the hole gains up to 0.11 eV by exchange with itself.", "No starting structure put a second hole into the first one's distortion, so a state with two may lie lower than any here, which would deepen its level or add one.", "HSE06 often makes so wide a gap too narrow, by a few tenths of an eV or, in the widest, by over 2 eV, so levels may lie further from one edge or both than is given, and one just inside the true gap may be missed."]}, "run_times": {"this_property": ["Our DFT code, r²SCAN single point, 2 runs (8 atoms): 9 s (75 k-points) and 13 s (200 k-points) on 4 vCPUs (AMD EPYC).", "Our DFT code, r²SCAN single point with band energies, 2 runs (8 atoms, 75 k-points): 9 s (bands at 3 k-points) and 21 s (bands at 49 k-points) on 4 vCPUs (AMD EPYC).", "Our DFT code, HSE06 single point with band energies (8 atoms, 75 k-points, bands at 1 k-point): 51 s on 16 vCPUs (AMD EPYC).", "Our DFT code, r²SCAN single point with band energies (8 atoms, 5×5×5 k-mesh, bands at 4 k-points): 11 s on 4 vCPUs (AMD EPYC).", "Our DFT code, r²SCAN DFPT Γ-point phonons, permittivity and Born charges with their ground state (8 atoms, 75 k-points, 6×6×6 k-mesh for the density and further k-points of its own for the field's response): 40 s on 16 vCPUs (AMD EPYC).", "pydefect, finite-size charge corrections, 17 runs: 1 to 5 s each on 4 vCPUs (AMD EPYC), summing to 38 s.", "Its runs, timed or not, include those on the perfect crystal, and the semilocal search for the defect's structures."]}}